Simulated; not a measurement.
{"formula": "Ba3MgRu2O9", "space_group": "P6_3/mmc", "property": "relaxed structure and formation energy", "method": {"name": "r²SCAN", "program": "dft", "known_error": "On oxides and halides in our tests, it missed measured formation enthalpies by 0.07 eV per atom and volumes by 1% on average. Its competing phases and elements may have used one too. Put on one zero, their energies agreed within 0.13 meV per atom in nine of ten, but about one magnetic run in fifty ended in another state."}, "notes": ["A learned potential took the relaxation's first steps, and DFT finished it. No distortion of lower symmetry was looked for, except any that an order of spins or orbitals brings, so the crystal may be unstable against one.", "The hull is built from a list of measured and predicted phases of these elements, in the same method. Most of those were relaxed by a learned potential and then loosely by DFT, which in a few left the potential's cell as it was.", "In our tests the cohesive energies of 22 transition metals missed by 0.4 eV per atom on average, and a compound carries its elements' errors in proportion.", "A label such as Ba1 counts that element's sites, in the structure's order.", "The formation energy is relative to bcc Ba, hcp Mg, hcp Ru and O₂ molecules.", "Our list of phases has no other structure of this formula, so none was compared.", "The calculation leaves out spin–orbit coupling, which is strong on Ru, and can change or remove the moments, and with them the order and any gap.", "r²SCAN can choose the wrong magnetic order, or give one to a crystal that really has none."], "caution": "Some of these results are doubtful; see the notes after them.", "values": {"formation_energy_eV_per_atom": -2.339, "energy_above_hull_meV_per_atom": 0, "cohesive_energy_eV_per_atom": 5.4, "band_gap_eV": 1.37, "gap_is_direct": true, "least_direct_gap_eV": 1.37, "density_g_per_cm3": 6.35, "volume_Å3_per_atom": 13.63, "magnetic_order": "antiferromagnetic", "kind_of_order_is_decided_in_this_method": true, "net_moment_μB_per_formula_unit": 0.0, "dimensions_of_bonding": 3, "is_polar": false, "nearest_neighbours_Å": {"Ru–O": 1.9, "Mg–O": 2.08, "Ba–O": 2.89}, "neighbours": {"Ba1": "12 O (6 at 2.89 and 6 at 2.92 Å) [BaO₁₂ anticuboctahedron]", "Ba2": "12 O (6 at 2.89, 3 at 2.91 and 3 at 2.94 Å) [BaO₁₂ cuboctahedron]", "Mg": "6 O at 2.08 Å [MgO₆ octahedron]", "Ru": "6 O (3 at 1.90 and 3 at 2.03 Å) [RuO₆ octahedron, angles 80 to 95°]", "O1": "2 Ru at 2.03 Å (85° apart) and 4 Ba (2 at 2.89 and 2 at 2.91 Å)", "O2": "1 Ru at 1.90 Å, 1 Mg at 2.08 Å and 4 Ba (2 at 2.89, 1 at 2.92 and 1 at 2.94 Å)"}, "shortest_distances_of_other_pairs_Å": {"Ru–Ru": 2.73, "Ba–Ru": 3.45, "Ba–Mg": 3.54, "Mg–Ru": 3.98}, "lowest_mixture_of_other_formulas": [{"formula": "Ba2MgRuO6", "space_group": "Fm-3m", "share_of_atoms": 0.667, "formation_energy_eV_per_atom": -2.368, "structure_is_from": "Alexandria"}, {"formula": "BaRuO3", "space_group": "P6_3/mmc", "share_of_atoms": 0.333, "formation_energy_eV_per_atom": -2.047, "structure_is_from": "the Materials Project"}], "energy_above_that_mixture_meV_per_atom": -78}, "structure": {"cell": {"a": 5.773, "c": 14.167}, "sites": [["Ba", "2b", 0, 0, 0.25], ["Ba", "4f", "1/3", "2/3", 0.0905], ["Mg", "2a", 0, 0, 0], ["Ru", "4f", "1/3", "2/3", 0.6536], ["O", "6h", 0.5165, 0.033, 0.25], ["O", "12k", 0.1717, 0.3434, 0.5833]], "relaxed_in": "r²SCAN", "before_relaxation": {"source": "a calculated one from the Materials Project", "space_group": "P6_3/mmc", "cell": {"a": 5.856, "c": 14.124}, "sites": [["Ba", "2b", 0, 0, 0.25], ["Ba", "4f", "1/3", "2/3", 0.0886], ["Mg", "2a", 0, 0, 0], ["Ru", "4f", "1/3", "2/3", 0.6608], ["O", "6h", 0.5077, 0.0154, 0.25], ["O", "12k", 0.1729, 0.3458, 0.5852]]}}, "notes_on_the_results": {"notes": ["The relaxed crystal is itself among the listed phases, one from the Materials Project, and the Materials Project or the COD lists a sample in its space group.", "Against the structure on which the magnetic orders were first compared, the lowest one's relaxation strains the crystal by up to 1.8% and shifts atoms by up to 0.11 Å.", "The band gap is direct, at M.", "Without a U, the gap in r²SCAN of a compound with moments on an open d shell can be several times too narrow."]}, "run_times": {"relaxation_and_ground_state": ["r²SCAN single point, 2 runs (30 atoms): 8 s (75 k-points, light settings) and 14 s (32 k-points, spin-polarised) on 4 vCPUs (AMD EPYC).", "r²SCAN single point, 13 runs (spin-polarised): from 11 s (30 atoms, 75 k-points, light settings) to 29 s (60 atoms, 54 k-points, light settings) on 16 vCPUs (AMD EPYC), summing to 4.3 min.", "r²SCAN relaxation, 5 runs (spin-polarised): from 19 s (30 atoms, 32 k-points, 7 steps) to 33 s (60 atoms, 12 k-points, 7 steps) on 16 vCPUs (AMD EPYC), summing to 2.1 min.", "r²SCAN single point with band energies, 3 runs (30 atoms, 147 k-points, spin-polarised): from 37 s (bands at 17 k-points) to 40 s (bands at 41 k-points) on 16 vCPUs (AMD EPYC), summing to 1.9 min.", "Together these used 2.2 vCPU-hours."]}}